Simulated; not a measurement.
{"material": "amorphous SiO₂/largely crystalline HfO₂ with an oxide layer of 50% Ba and 50% Sc", "family": "dipole layers between amorphous silica and largely crystalline hafnia", "design": {"dopant": "Sc", "codopant": "Ba", "share": 50}, "added_cations_1e14_per_cm2": {"Ba": 3.63, "Sc": 3.63}, "method": "Learned potentials made this structure. NEP89 quenched the two films, and PET-MAD relaxed them, and then, with every mass set to 25 u, melted the middle of the stack at 5000 K, held it at 3200 K for 4.5 ps, cooled it to 1400 K in 9 ps and then to 100 K, and relaxed it. r²SCAN at 500 eV (PAW, Γ point, dipole correction) then relaxed it for up to 12 steps, towards 0.12 eV/Å. Atoms tagged 0 stayed where the potentials put them, and those tagged 2 moved as one body. The undoped stacks' and crystalline oxides' values were calculated beforehand in the DFT code, with the same PAW files. A threshold shift is the vacuum step of a blank, which is the same stack with a layer of HfO₂, less this stack's.", "check_against_measurements": "This method missed its check: for six elements, differences between mean shifts were 0.32 V off, where 0.25 was allowed and predicting no change gives 0.44. That supports a large change's direction, and not its size. The other quantities are unchecked. No measured shift was compared for Ba. Measured with Sc alone, in other stacks: −0.05 V for a whole film of its oxide, with fixed charge taken out (Adachi et al., ECS Transactions 11(4), 157, 2007).", "limits": "There is no silicon channel, gate metal or fixed charge, and the layer was put at the interface by hand. The potentials have no explicit long-range electrostatics. PET-MAD's energies favour large dipoles more than r²SCAN's do, so it probably exaggerates differences between layers. The slab's free faces can set its gap. The melt's height is fixed by an assumed volume for each oxide, which the added thickness mostly repeats.", "note": "This is one small glass. Its step scatters from glass to glass by 0.6 to 1.2 V, depending on the layer, so only the mean of many is a prediction. A state's shares are as the DFT code divides it among the atoms, and another division would give other shares.", "zero_of_the_shifts": "The blank only adds HfO₂ to HfO₂, which should shift nothing, yet its vacuum step lies 0.26 ± 0.05 V from that of the stack with no layer, for an unknown cause. So the zero of these shifts is unsure by about that much, and those from the blank were mostly more negative than the measured ones.", "threshold_shift_of_all_cells_V": {"mean": -0.88, "standard_error": 0.081, "cells": 128, "mean_from_the_stack_with_no_layer": -0.615}, "r2SCAN": {"vacuum_step_hafnia_less_silica_eV": -0.905, "slab_gap_eV": 4.026, "highest_filled_state_shares": {"Si": 0.01, "O": 0.95, "Hf": 0.03, "Sc": 0.0, "Ba": 0.01}, "lowest_empty_state_shares": {"Si": 0.0, "O": 0.46, "Hf": 0.53, "Sc": 0.0, "Ba": 0.01}, "threshold_shift_V": -0.635, "largest_force_left_eV_per_angstrom": 0.12, "dopants": {"Ba": {"effective_coordination_number": 5.35, "oxygen_bond_angstrom": 2.71, "share_of_its_oxygens_on_Si": 0.74, "share_of_its_oxygens_on_Hf": 0.48}, "Sc": {"effective_coordination_number": 4.11, "oxygen_bond_angstrom": 2.014, "share_of_its_oxygens_on_Si": 0.69, "share_of_its_oxygens_on_Hf": 0.38}}, "Si_O_Si_bridges": 39, "oxygens_on_one_Si": 18, "O_O_bonds": 0}, "structure_from_the_learned_potentials": {"cell_angstrom": [10.5, 10.5, 30.0], "elements": "Si O Si O O O O Si Si Si O Si Si O O O O O Si O O O Si Si O O Si O O Si Si O Si O O O O O Si O O Si O O O O O Si Si O O O O Si Si O O O O O O Si Si O O O O Si O Si O O O Hf Hf O Hf Hf O Hf Hf O O O O O O O O O Hf Hf Hf O O O O O O O Hf Hf Hf Hf O O O O Hf O O O Hf O O Hf O O O O O Hf O O O O O Hf O O O O Hf O Hf Hf Hf Hf O O O O O Hf O Sc O Ba Sc O Sc O Ba O O O Ba O Ba O Sc O", "tags": "111110010000110110011101010101100001001110000101001011000001110010111011222111211211211111222111121211121212111112122212112122121112111112111221111111111111111111", "positions_angstrom": [[6.235, 6.169, 9.908], [7.608, 3.031, 14.805], [1.359, 2.642, 10.635], [1.057, 9.033, 11.496], [3.886, 8.886, 16.7], [4.228, 0.771, 6.292], [3.615, 0.023, 8.646], [9.973, 6.492, 10.355], [8.544, 1.323, 6.408], [1.654, 8.799, 6.912], [7.317, 7.693, 6.389], [6.32, 3.353, 6.444], [2.413, 3.714, 15.99], [5.478, 2.127, 10.505], [10.498, 6.438, 8.833], [7.948, 2.973, 9.962], [7.048, 1.16, 12.506], [3.289, 8.769, 6.743], [4.272, 9.977, 7.262], [6.719, 6.602, 11.321], [5.32, 9.888, 18.836], [10.306, 2.843, 11.199], [1.027, 1.058, 6.123], [6.401, 3.05, 9.484], [3.034, 5.487, 8.309], [9.334, 9.858, 12.642], [7.544, 6.204, 7.032], [9.295, 7.925, 10.761], [8.376, 9.32, 8.272], [5.275, 8.868, 17.508], [8.897, 3.69, 11.077], [3.107, 3.1, 7.418], [0.102, 6.146, 7.253], [7.594, 2.522, 5.859], [7.888, 10.376, 5.992], [9.092, 5.187, 10.548], [9.104, 5.886, 6.725], [1.35, 9.315, 8.454], [9.963, 9.342, 11.283], [9.8, 10.486, 10.143], [0.647, 6.369, 11.519], [2.081, 4.222, 7.953], [1.308, 1.248, 7.729], [0.946, 4.78, 6.946], [2.177, 1.953, 5.345], [2.487, 2.815, 11.781], [8.712, 1.345, 8.052], [6.967, 4.056, 13.664], [7.343, 9.203, 6.992], [6.665, 4.953, 6.451], [7.357, 0.86, 17.651], [1.139, 9.95, 5.865], [3.483, 5.286, 10.977], [3.476, 6.246, 9.691], [8.544, 0.18, 9.176], [5.803, 9.532, 7.384], [6.145, 2.661, 7.922], [0.892, 7.412, 6.604], [7.179, 6.339, 8.61], [10.276, 2.045, 14.517], [1.445, 3.628, 9.346], [6.146, 0.719, 11.26], [2.012, 0.276, 8.84], [4.918, 3.121, 5.607], [8.435, 7.822, 15.735], [10.025, 1.533, 5.763], [1.705, 1.053, 10.231], [1.801, 7.555, 11.568], [5.82, 4.505, 9.923], [3.613, 2.255, 6.118], [4.897, 6.908, 9.371], [2.564, 7.51, 10.157], [2.059, 9.658, 22.806], [9.065, 7.987, 23.936], [0.326, 5.55, 22.328], [9.985, 5.434, 14.86], [9.133, 2.603, 21.672], [9.7, 6.731, 16.606], [9.075, 4.561, 22.834], [4.159, 3.299, 18.867], [5.26, 7.914, 20.248], [7.316, 6.742, 24.064], [3.796, 6.346, 20.442], [7.265, 1.246, 21.594], [5.563, 1.595, 23.51], [4.115, 1.616, 17.861], [8.766, 9.7, 19.001], [7.252, 6.296, 20.416], [2.429, 2.241, 19.686], [7.071, 8.949, 20.511], [3.806, 0.26, 23.343], [7.307, 0.259, 23.355], [5.563, 7.996, 23.93], [1.886, 10.27, 18.497], [3.92, 3.696, 21.113], [1.666, 10.114, 15.317], [0.262, 8.929, 20.27], [3.818, 9.182, 24.646], [10.158, 0.79, 17.336], [9.066, 1.591, 23.526], [8.497, 9.752, 16.771], [10.488, 0.274, 19.334], [3.541, 0.438, 19.458], [3.826, 5.554, 22.326], [3.525, 8.984, 20.354], [2.065, 1.595, 23.508], [5.483, 7.43, 18.272], [2.054, 7.088, 22.13], [7.668, 4.924, 18.961], [3.79, 1.086, 21.508], [8.992, 1.674, 19.821], [5.889, 4.432, 18.366], [2.069, 2.662, 21.687], [5.576, 4.568, 22.823], [8.747, 4.696, 17.243], [0.305, 0.257, 23.353], [5.556, 7.087, 22.124], [3.815, 6.74, 24.067], [0.876, 3.447, 16.5], [0.311, 9.177, 24.655], [5.484, 3.557, 13.185], [7.173, 0.48, 19.551], [7.305, 9.18, 24.655], [2.118, 7.296, 18.239], [2.075, 4.565, 22.825], [0.316, 6.736, 24.073], [7.465, 3.783, 20.932], [7.331, 5.552, 22.326], [0.324, 3.623, 21.277], [2.626, 4.847, 14.845], [2.794, 2.226, 15.418], [5.564, 9.66, 22.794], [0.951, 1.34, 15.913], [8.216, 0.127, 15.062], [1.809, 8.718, 16.867], [8.905, 7.887, 20.169], [5.63, 2.663, 21.765], [2.062, 7.99, 23.935], [3.358, 4.189, 17.234], [8.708, 6.792, 18.506], [0.414, 1.07, 21.432], [9.068, 7.084, 22.128], [9.059, 9.654, 22.809], [1.885, 7.591, 20.128], [5.562, 1.971, 19.844], [9.418, 3.724, 15.614], [4.961, 10.298, 11.761], [5.728, 1.372, 15.764], [8.709, 1.138, 13.54], [0.267, 6.304, 20.441], [1.3, 6.101, 14.135], [6.439, 9.204, 16.485], [2.753, 0.118, 12.88], [10.284, 8.66, 17.25], [8.163, 3.777, 12.502], [2.437, 7.446, 13.019], [4.98, 5.92, 16.111], [6.823, 5.532, 14.265], [7.362, 7.946, 13.286], [1.141, 7.176, 15.717], [4.322, 3.678, 11.608], [7.162, 0.263, 10.038]]}, "structure_after_r2SCAN": {"cell_angstrom": [10.5, 10.5, 30.0], "elements": "Si O Si O O O O Si Si Si O Si Si O O O O O Si O O O Si Si O O Si O O Si Si O Si O O O O O Si O O Si O O O O O Si Si O O O O Si Si O O O O O O Si Si O O O O Si O Si O O O Hf Hf O Hf Hf O Hf Hf O O O O O O O O O Hf Hf Hf O O O O O O O Hf Hf Hf Hf O O O O Hf O O O Hf O O Hf O O O O O Hf O O O O O Hf O O O O Hf O Hf Hf Hf Hf O O O O O Hf O Sc O Ba Sc O Sc O Ba O O O Ba O Ba O Sc O", "tags": "111110010000110110011101010101100001001110000101001011000001110010111011222111211211211111222111121211121212111112122212112122121112111112111221111111111111111111", "positions_angstrom": [[6.245, 6.16, 9.912], [7.765, 2.944, 14.741], [1.39, 2.644, 10.621], [1.092, 9.044, 11.442], [4.086, 8.762, 16.489], [4.228, 0.771, 6.292], [3.615, 0.023, 8.646], [10.004, 6.484, 10.358], [8.544, 1.323, 6.408], [1.654, 8.799, 6.912], [7.317, 7.693, 6.389], [6.32, 3.353, 6.444], [2.646, 3.548, 15.703], [5.498, 2.13, 10.524], [10.498, 6.438, 8.833], [7.958, 2.982, 9.937], [7.072, 1.168, 12.505], [3.289, 8.769, 6.743], [4.272, 9.977, 7.262], [6.748, 6.558, 11.325], [5.492, 9.749, 18.634], [10.336, 2.804, 11.171], [1.027, 1.058, 6.123], [6.403, 3.048, 9.486], [3.034, 5.487, 8.309], [9.36, 9.831, 12.582], [7.544, 6.204, 7.032], [9.32, 7.914, 10.735], [8.376, 9.32, 8.272], [5.463, 8.723, 17.323], [8.939, 3.665, 11.04], [3.107, 3.1, 7.418], [0.102, 6.146, 7.253], [7.594, 2.522, 5.859], [7.888, 10.376, 5.992], [9.149, 5.166, 10.546], [9.104, 5.886, 6.725], [1.35, 9.315, 8.454], [9.998, 9.328, 11.233], [9.825, 10.485, 10.106], [0.697, 6.39, 11.505], [2.081, 4.222, 7.953], [1.308, 1.248, 7.729], [0.946, 4.78, 6.946], [2.177, 1.953, 5.345], [2.525, 2.839, 11.75], [8.712, 1.345, 8.052], [7.099, 4.01, 13.656], [7.343, 9.203, 6.992], [6.665, 4.953, 6.451], [7.506, 0.695, 17.46], [1.139, 9.95, 5.865], [3.501, 5.307, 10.973], [3.495, 6.251, 9.674], [8.544, 0.18, 9.176], [5.803, 9.532, 7.384], [6.145, 2.661, 7.922], [0.892, 7.412, 6.604], [7.179, 6.339, 8.61], [10.441, 1.891, 14.39], [1.45, 3.633, 9.34], [6.173, 0.721, 11.268], [2.012, 0.276, 8.84], [4.918, 3.121, 5.607], [8.718, 7.748, 15.498], [10.025, 1.533, 5.763], [1.724, 1.057, 10.226], [1.856, 7.584, 11.512], [5.811, 4.5, 9.913], [3.613, 2.255, 6.118], [4.917, 6.912, 9.376], [2.571, 7.52, 10.082], [2.245, 9.488, 22.593], [9.251, 7.817, 23.723], [0.512, 5.38, 22.115], [10.186, 5.295, 14.702], [9.31, 2.439, 21.467], [9.906, 6.614, 16.421], [9.26, 4.391, 22.62], [4.354, 3.14, 18.632], [5.411, 7.768, 20.06], [7.502, 6.572, 23.851], [3.98, 6.192, 20.231], [7.436, 1.096, 21.392], [5.749, 1.425, 23.297], [4.279, 1.456, 17.639], [8.934, 9.553, 18.816], [7.446, 6.147, 20.217], [2.628, 2.095, 19.476], [7.232, 8.805, 20.322], [3.992, 0.089, 23.13], [7.493, 0.089, 23.142], [5.748, 7.825, 23.717], [2.053, 10.143, 18.283], [4.095, 3.549, 20.906], [1.804, 9.994, 15.174], [0.432, 8.747, 20.07], [4.004, 9.011, 24.433], [10.298, 0.662, 17.164], [9.252, 1.421, 23.313], [8.688, 9.626, 16.598], [10.665, 0.097, 19.157], [3.716, 0.288, 19.252], [4.012, 5.384, 22.113], [3.682, 8.84, 20.15], [2.25, 1.425, 23.295], [5.638, 7.29, 18.095], [2.24, 6.918, 21.916], [7.848, 4.788, 18.76], [3.993, 0.934, 21.3], [9.171, 1.511, 19.624], [6.085, 4.294, 18.15], [2.257, 2.503, 21.484], [5.762, 4.397, 22.61], [9.03, 4.543, 17.122], [0.491, 0.087, 23.14], [5.742, 6.917, 21.911], [4.001, 6.57, 23.854], [1.135, 3.309, 16.3], [0.497, 9.007, 24.442], [5.594, 3.563, 13.19], [7.346, 0.339, 19.353], [7.491, 9.01, 24.442], [2.342, 7.141, 18.032], [2.261, 4.395, 22.612], [0.502, 6.566, 23.86], [7.648, 3.629, 20.713], [7.516, 5.381, 22.113], [0.509, 3.443, 21.081], [2.806, 4.703, 14.574], [2.98, 2.061, 15.108], [5.75, 9.49, 22.581], [1.123, 1.215, 15.794], [8.304, 0.042, 14.929], [2.0, 8.579, 16.683], [9.043, 7.747, 19.962], [5.796, 2.496, 21.556], [2.248, 7.82, 23.722], [3.622, 3.99, 16.934], [8.825, 6.692, 18.272], [0.609, 0.887, 21.212], [9.254, 6.914, 21.915], [9.245, 9.484, 22.596], [2.051, 7.406, 19.918], [5.739, 1.833, 19.621], [9.63, 3.599, 15.484], [5.01, 10.272, 11.759], [5.87, 1.19, 15.538], [8.796, 1.11, 13.46], [0.471, 6.098, 20.215], [1.452, 5.987, 13.94], [6.65, 8.99, 16.307], [2.801, 0.173, 12.818], [10.496, 8.522, 17.118], [8.246, 3.733, 12.472], [2.558, 7.457, 12.923], [5.071, 5.854, 15.938], [7.016, 5.481, 14.27], [7.385, 7.97, 13.277], [1.34, 7.036, 15.544], [4.362, 3.724, 11.655], [7.177, 0.27, 10.04]]}, "run_times": ["melt and quench of 2 cells with the learned potential PET-MAD, 64 runs (162 atoms): 1,989 to 7,762 s each on 4 vCPUs (AMD EPYC, Intel Xeon).", "r²SCAN relaxation, 128 runs (162 atoms): 109 to 644 s each on 16 vCPUs (AMD EPYC, Intel Xeon).", "HSE06 single point, 4 runs (162 atoms): 524 to 730 s each on 16 vCPUs (AMD EPYC)."]}